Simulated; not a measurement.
{"material": "amorphous SiO₂/largely crystalline HfO₂ with an oxide layer of 50% Ac and 50% P", "family": "dipole layers between amorphous silica and largely crystalline hafnia", "design": {"dopant": "P", "codopant": "Ac", "share": 50}, "added_cations_1e14_per_cm2": {"Ac": 3.63, "P": 3.63}, "method": "Learned potentials made this structure. NEP89 quenched the two films, and PET-MAD relaxed them, and then, with every mass set to 25 u, melted the middle of the stack at 5000 K, held it at 3200 K for 4.5 ps, cooled it to 1400 K in 9 ps and then to 100 K, and relaxed it. r²SCAN at 500 eV (PAW, Γ point, dipole correction) then relaxed it for up to 12 steps, towards 0.12 eV/Å. Atoms tagged 0 stayed where the potentials put them, and those tagged 2 moved as one body. The undoped stacks' and crystalline oxides' values were calculated beforehand in the DFT code, with the same PAW files. A threshold shift is the vacuum step of a blank, which is the same stack with a layer of HfO₂, less this stack's. In trials with P alone, no chain of bonds joined the silica to the hafnia in 3 of 16 cells. The shift of such a cell is that of two separate faces with the oxide between them, and not of a bonded gate stack.", "check_against_measurements": "This method missed its check: for six elements, differences between mean shifts were 0.32 V off, where 0.25 was allowed and predicting no change gives 0.44. That supports a large change's direction, and not its size. The other quantities are unchecked. No measured shift was compared for Ac. No measured shift was compared for P.", "limits": "There is no silicon channel, gate metal or fixed charge, and the layer was put at the interface by hand. The potentials have no explicit long-range electrostatics. PET-MAD's energies favour large dipoles more than r²SCAN's do, so it probably exaggerates differences between layers. The slab's free faces can set its gap. The melt's height is fixed by an assumed volume for each oxide, which the added thickness mostly repeats.", "note": "This is one small glass. Its step scatters from glass to glass by 0.6 to 1.2 V, depending on the layer, so only the mean of many is a prediction. A state's shares are as the DFT code divides it among the atoms, and another division would give other shares.", "zero_of_the_shifts": "The blank only adds HfO₂ to HfO₂, which should shift nothing, yet its vacuum step lies 0.26 ± 0.05 V from that of the stack with no layer, for an unknown cause. So the zero of these shifts is unsure by about that much, and those from the blank were mostly more negative than the measured ones.", "threshold_shift_of_all_cells_V": {"mean": -0.328, "standard_error": 0.091, "cells": 127, "mean_from_the_stack_with_no_layer": -0.067}, "r2SCAN": {"vacuum_step_hafnia_less_silica_eV": -2.7, "slab_gap_eV": 3.433, "highest_filled_state_shares": {"O": 0.94, "Si": 0.03, "Hf": 0.0, "P": 0.0, "Ac": 0.03}, "lowest_empty_state_shares": {"O": 0.4, "Si": 0.0, "Hf": 0.6, "P": 0.0, "Ac": 0.0}, "threshold_shift_V": 1.238, "largest_force_left_eV_per_angstrom": 0.993, "dopants": {"Ac": {"effective_coordination_number": 4.89, "oxygen_bond_angstrom": 2.481, "share_of_its_oxygens_on_Si": 0.5, "share_of_its_oxygens_on_Hf": 0.25}, "P": {"effective_coordination_number": 3.88, "oxygen_bond_angstrom": 1.54, "share_of_its_oxygens_on_Si": 0.0, "share_of_its_oxygens_on_Hf": 0.6}}, "Si_O_Si_bridges": 45, "oxygens_on_one_Si": 6, "O_O_bonds": 0}, "structure_from_the_learned_potentials": {"cell_angstrom": [10.5, 10.5, 30.0], "elements": "O Si O O O O O O O O O O O Si Si Si O O Si Si O O O O Si Si O Si Si O Si O Si O O O O Si O Si Si O O O Si O O O O O Si O O O O O O O Si O Si O Si O O Si Si Si Si O O O Hf O O Hf Hf O O O O O O O O O O O O Hf O O O Hf O Hf O O O O O O Hf O Hf O O Hf Hf Hf O O Hf O O O Hf Hf O O O O Hf O Hf Hf O Hf O Hf O Hf O O Hf Hf O O O Hf O O O Hf P Ac P O O Ac Ac O P O O O O Ac P O O O O O O O O O", "tags": "011001110001000011001101111100011001001110000010100101100001111000110011111211222221112122211112112122211122112122221122112121221122211222111212111111111111111111111111", "positions_angstrom": [[9.02, 7.674, 5.991], [8.409, 7.606, 12.066], [3.226, 6.42, 10.592], [6.569, 7.898, 8.601], [5.704, 0.952, 7.643], [0.87, 9.841, 12.736], [7.314, 6.458, 12.396], [1.87, 9.973, 10.18], [7.184, 9.766, 6.053], [5.627, 4.313, 5.425], [6.888, 3.154, 7.31], [1.034, 2.755, 10.975], [9.786, 10.264, 5.951], [10.114, 6.482, 6.329], [3.222, 9.884, 6.271], [6.782, 3.162, 5.682], [8.089, 8.856, 13.039], [1.917, 6.401, 12.881], [4.653, 4.762, 6.691], [9.652, 3.538, 5.966], [5.714, 6.185, 10.316], [0.717, 6.438, 10.513], [3.261, 10.345, 7.823], [5.774, 2.734, 9.722], [5.919, 5.866, 11.864], [2.014, 6.096, 9.577], [3.105, 8.574, 12.118], [0.508, 6.11, 12.097], [9.175, 4.836, 8.588], [6.327, 1.685, 5.191], [5.993, 0.391, 6.119], [7.204, 10.127, 10.124], [2.166, 9.884, 11.795], [0.166, 2.249, 5.824], [3.303, 5.57, 6.266], [10.464, 4.638, 12.397], [5.41, 5.811, 7.657], [2.508, 6.942, 6.683], [2.748, 1.847, 9.287], [5.14, 3.119, 11.168], [7.722, 8.855, 9.311], [2.224, 7.022, 8.276], [3.272, 8.268, 6.191], [9.987, 6.098, 7.921], [8.67, 9.215, 6.482], [1.891, 0.118, 5.65], [5.406, 10.366, 13.64], [4.352, 3.371, 7.527], [5.382, 1.843, 12.146], [10.084, 5.055, 5.519], [0.534, 0.724, 6.353], [9.626, 4.262, 10.005], [1.067, 7.062, 5.972], [3.184, 0.582, 12.123], [5.956, 4.26, 11.972], [8.748, 9.251, 8.103], [8.274, 3.358, 5.11], [9.363, 3.619, 7.549], [5.638, 2.512, 8.116], [3.594, 3.525, 11.071], [4.334, 1.007, 13.179], [4.686, 6.542, 12.721], [10.105, 3.454, 11.321], [4.597, 10.316, 5.551], [0.81, 0.624, 7.983], [6.348, 6.304, 8.857], [2.329, 3.154, 10.114], [3.238, 6.986, 12.094], [2.168, 0.381, 8.873], [7.698, 5.417, 8.852], [3.652, 1.856, 14.314], [2.037, 4.502, 9.23], [8.651, 0.519, 17.038], [6.125, 7.066, 19.143], [7.494, 6.619, 15.424], [1.976, 0.821, 24.458], [0.437, 4.215, 19.516], [7.672, 5.704, 20.782], [3.725, 7.22, 24.889], [3.725, 10.027, 24.83], [7.224, 10.029, 24.838], [7.227, 1.97, 24.888], [3.726, 4.778, 24.835], [8.438, 10.347, 15.118], [7.162, 2.638, 21.286], [3.442, 3.817, 17.434], [8.966, 4.824, 22.882], [8.844, 8.543, 19.406], [8.975, 7.546, 23.074], [8.975, 0.824, 24.46], [5.474, 10.072, 22.876], [2.089, 8.216, 19.02], [2.121, 0.086, 19.041], [2.122, 1.397, 20.965], [0.322, 8.383, 21.175], [1.976, 6.072, 24.462], [9.236, 0.781, 19.066], [5.098, 1.596, 16.626], [8.965, 10.073, 22.876], [9.056, 2.399, 11.845], [7.224, 4.78, 24.843], [5.475, 4.824, 22.881], [5.477, 0.823, 24.461], [0.252, 0.599, 20.916], [5.67, 6.524, 21.05], [10.35, 9.937, 17.232], [3.726, 1.968, 24.888], [0.227, 3.409, 23.362], [7.266, 4.82, 19.014], [0.04, 9.787, 19.342], [1.973, 4.82, 22.879], [10.492, 6.013, 20.331], [3.728, 8.658, 23.359], [1.977, 2.294, 23.07], [5.476, 7.545, 23.076], [1.973, 10.069, 22.875], [1.921, 7.048, 20.702], [6.648, 9.0, 19.174], [0.224, 10.028, 24.827], [0.227, 7.22, 24.888], [0.228, 4.24, 17.497], [8.884, 3.586, 19.402], [0.226, 8.657, 23.358], [1.878, 2.705, 19.387], [7.226, 3.414, 23.365], [8.975, 7.24, 20.906], [7.227, 7.222, 24.89], [3.727, 3.409, 23.362], [3.729, 0.329, 21.108], [8.98, 1.974, 20.705], [0.228, 1.969, 24.887], [8.974, 6.074, 24.465], [5.478, 2.296, 23.076], [7.072, 8.137, 21.291], [5.421, 1.333, 21.082], [5.477, 6.073, 24.466], [8.976, 2.297, 23.074], [0.225, 4.778, 24.833], [0.79, 3.28, 15.267], [3.676, 3.882, 19.324], [3.712, 2.92, 21.273], [1.976, 7.543, 23.072], [3.809, 7.386, 21.228], [7.225, 8.663, 23.362], [5.858, 2.202, 17.769], [6.442, 8.849, 15.131], [10.174, 3.619, 16.203], [7.213, 9.434, 17.308], [8.48, 7.925, 10.486], [2.671, 1.965, 16.376], [10.403, 8.999, 14.712], [2.864, 9.539, 16.9], [8.698, 6.133, 16.199], [9.885, 7.154, 12.656], [5.37, 4.815, 19.967], [6.716, 0.1, 20.34], [7.143, 1.468, 18.031], [7.622, 0.636, 12.133], [2.993, 9.407, 18.402], [4.452, 9.322, 18.837], [4.999, 2.102, 19.109], [9.868, 7.079, 16.076], [8.331, 5.859, 17.669], [6.245, 3.691, 17.641], [9.312, 2.391, 16.499], [0.114, 3.156, 21.244], [2.3, 5.308, 19.776], [9.168, 4.714, 15.589]]}, "structure_after_r2SCAN": {"cell_angstrom": [10.5, 10.5, 30.0], "elements": "O Si O O O O O O O O O O O Si Si Si O O Si Si O O O O Si Si O Si Si O Si O Si O O O O Si O Si Si O O O Si O O O O O Si O O O O O O O Si O Si O Si O O Si Si Si Si O O O Hf O O Hf Hf O O O O O O O O O O O O Hf O O O Hf O Hf O O O O O O Hf O Hf O O Hf Hf Hf O O Hf O O O Hf Hf O O O O Hf O Hf Hf O Hf O Hf O Hf O O Hf Hf O O O Hf O O O Hf P Ac P O O Ac Ac O P O O O O Ac P O O O O O O O O O", "tags": "011001110001000011001101111100011001001110000010100101100001111000110011111211222221112122211112112122211122112122221122112121221122211222111212111111111111111111111111", "positions_angstrom": [[9.02, 7.674, 5.991], [8.377, 7.656, 12.083], [3.23, 6.33, 10.585], [6.569, 7.898, 8.601], [5.704, 0.952, 7.643], [1.034, 9.845, 12.698], [7.303, 6.496, 12.472], [1.856, 9.925, 10.127], [7.184, 9.766, 6.053], [5.627, 4.313, 5.425], [6.888, 3.154, 7.31], [1.061, 2.798, 11.008], [9.786, 10.264, 5.951], [10.114, 6.482, 6.329], [3.222, 9.884, 6.271], [6.782, 3.162, 5.682], [8.082, 8.93, 13.025], [1.911, 6.512, 12.868], [4.653, 4.762, 6.691], [9.652, 3.538, 5.966], [5.733, 6.23, 10.328], [0.724, 6.49, 10.49], [3.261, 10.345, 7.823], [5.797, 2.761, 9.712], [5.937, 5.888, 11.87], [2.008, 6.084, 9.564], [3.24, 8.564, 11.975], [0.513, 6.199, 12.077], [9.175, 4.836, 8.588], [6.327, 1.685, 5.191], [5.993, 0.391, 6.119], [7.193, 10.14, 10.094], [2.276, 9.856, 11.702], [0.166, 2.249, 5.824], [3.303, 5.57, 6.266], [10.482, 4.729, 12.378], [5.41, 5.811, 7.657], [2.508, 6.942, 6.683], [2.736, 1.846, 9.291], [5.156, 3.161, 11.147], [7.709, 8.865, 9.309], [2.224, 7.022, 8.276], [3.272, 8.268, 6.191], [9.987, 6.098, 7.921], [8.67, 9.215, 6.482], [1.891, 0.118, 5.65], [5.463, 10.377, 13.547], [4.352, 3.371, 7.527], [5.415, 1.909, 12.139], [10.084, 5.055, 5.519], [0.534, 0.724, 6.353], [9.646, 4.27, 9.998], [1.067, 7.062, 5.972], [3.324, 0.554, 11.909], [5.994, 4.286, 11.945], [8.748, 9.251, 8.103], [8.274, 3.358, 5.11], [9.363, 3.619, 7.549], [5.638, 2.512, 8.116], [3.611, 3.554, 11.037], [4.377, 0.975, 13.052], [4.676, 6.495, 12.726], [10.138, 3.513, 11.342], [4.597, 10.316, 5.551], [0.81, 0.624, 7.983], [6.348, 6.304, 8.857], [2.331, 3.166, 10.104], [3.266, 6.972, 12.056], [2.168, 0.381, 8.873], [7.698, 5.417, 8.852], [3.596, 1.75, 14.173], [2.01, 4.494, 9.196], [8.965, 1.117, 16.603], [6.263, 8.148, 18.875], [8.462, 7.536, 15.617], [2.383, 1.492, 24.109], [0.866, 4.786, 19.25], [8.01, 6.45, 20.39], [4.132, 7.891, 24.541], [4.132, 10.698, 24.481], [7.631, 10.7, 24.489], [7.634, 2.642, 24.54], [4.133, 5.449, 24.486], [8.564, 10.781, 14.844], [7.52, 3.651, 20.81], [3.824, 4.504, 17.057], [9.373, 5.495, 22.533], [9.274, 9.16, 19.063], [9.382, 8.217, 22.725], [9.382, 1.495, 24.111], [5.881, 10.743, 22.528], [2.744, 8.894, 18.796], [2.533, 0.762, 18.747], [2.434, 2.126, 20.644], [0.744, 9.005, 20.822], [2.383, 6.743, 24.114], [9.56, 1.296, 18.682], [5.482, 2.376, 16.222], [9.372, 10.744, 22.527], [9.1, 2.493, 11.929], [7.63, 5.451, 24.495], [5.882, 5.495, 22.532], [5.884, 1.494, 24.113], [0.61, 1.192, 20.519], [6.05, 7.312, 20.607], [10.72, 10.56, 16.836], [4.132, 2.639, 24.539], [0.633, 4.08, 23.013], [7.712, 4.969, 19.061], [0.434, 10.397, 18.89], [2.38, 5.491, 22.531], [10.888, 6.581, 20.089], [4.134, 9.329, 23.01], [2.383, 2.964, 22.722], [5.883, 8.216, 22.728], [2.38, 10.74, 22.526], [2.339, 7.686, 20.383], [7.129, 9.91, 19.072], [0.63, 10.699, 24.479], [0.634, 7.891, 24.539], [0.692, 4.529, 17.272], [9.432, 3.935, 19.16], [0.633, 9.328, 23.009], [2.37, 3.357, 19.045], [7.633, 4.085, 23.016], [9.417, 7.871, 20.546], [7.634, 7.893, 24.542], [4.133, 4.08, 23.013], [4.112, 1.165, 20.908], [9.292, 2.352, 20.384], [0.634, 2.64, 24.538], [9.381, 6.745, 24.116], [5.885, 2.967, 22.727], [7.542, 8.898, 20.974], [5.763, 2.161, 20.725], [5.884, 6.744, 24.117], [9.383, 2.968, 22.725], [0.632, 5.449, 24.484], [1.215, 3.909, 14.935], [4.094, 4.624, 18.906], [4.155, 3.693, 20.934], [2.383, 8.214, 22.724], [4.174, 8.09, 20.991], [7.632, 9.334, 23.013], [6.243, 2.964, 17.357], [6.566, 9.151, 15.207], [10.601, 4.154, 15.882], [7.534, 10.179, 17.18], [8.439, 7.92, 10.494], [2.938, 2.475, 16.227], [10.436, 9.09, 14.583], [3.655, 10.179, 16.766], [9.409, 6.704, 16.461], [9.877, 7.23, 12.635], [5.743, 5.594, 19.623], [7.469, 1.117, 20.289], [7.55, 2.262, 17.647], [7.662, 0.717, 12.098], [3.584, 10.151, 18.267], [4.974, 10.379, 18.893], [5.41, 2.814, 18.745], [10.716, 7.413, 16.629], [8.759, 6.222, 17.774], [6.582, 4.468, 17.333], [9.694, 2.927, 16.006], [0.639, 3.667, 20.949], [2.685, 5.983, 19.403], [9.639, 5.392, 15.528]]}, "run_times": ["melt and quench of 2 cells with the learned potential PET-MAD, 64 runs (168 atoms): 2,144 to 7,727 s each on 4 vCPUs (AMD EPYC, Intel Xeon).", "r²SCAN relaxation, 127 runs (168 atoms): 392 to 2,006 s each on 16 vCPUs (AMD EPYC, Intel Xeon).", "HSE06 single point, 4 runs (168 atoms): 931 to 1,715 s each on 16 vCPUs (AMD EPYC, Intel Xeon)."]}